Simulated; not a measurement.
{"formula": "SrCoZnP", "space_group": "P4/nmm", "property": "magnetocrystalline anisotropy and orbital moments", "method": {"name": "r²SCAN with spin–orbit coupling, in the projected form, by second variation, summed by tetrahedra", "program": "dft", "known_error": "On 20 ferromagnetic metals in our tests, given their measured structures and orders, it had the measured easy direction for 16 and the anisotropy constant within a factor of two for 10, but another order can reverse its sign. r²SCAN has no unique form for spins that can tilt. On 60 random magnets with small cells, in the DFT code but with smearing, older PAW data and coarser k-meshes, the spin–orbit part in its multicollinear form, which we trust less, differed from the projected form's by a median of 21%, and had the other sign for 6. In the projected form, second variation came within 10% of self-consistent runs for 56 of the 58 of those that had both."}, "notes": ["The anisotropy is for 0 K, and includes the dipolar energy. We haven't tested the orbital moments against measurements.", "The remaining notes are on the crystal's structure and ground state.", "r²SCAN puts the magnetic metals Cr, Fe and Co too low in energy beside many of their compounds, so one that has been made can seem unstable, most of all where that element is among its competing phases.", "r²SCAN+rVV10 can give a metal moments that are too large, or that the real one lacks, and can choose the wrong order."], "caution": "The crystal's structure or ground state is in some doubt; see the notes after the results.", "values": {"anisotropy_constant_MJ_per_m3": -0.2, "anisotropy_energy_meV_per_magnetic_atom": -0.099, "easy_plane_at_right_angles_to": "c", "direction_is_clear_of_the_k_point_error": true, "spin_magnetisation_T": 0.07, "orbital_moments_μB": {"spins along c": {"Co": 0.005}, "spins along a": {"Co": 0.005}}}, "structure": {"origin_choice": 2, "cell": {"a": 3.767, "c": 11.125}, "sites": [["Sr", "2c", 0.25, 0.25, 0.2434], ["Co", "2a", 0.75, 0.25, 0], ["Zn", "2b", 0.75, 0.25, 0.5], ["P", "2c", 0.25, 0.25, 0.8978]], "relaxed_in": "r²SCAN+rVV10", "starting_structure": "a calculated one from the Alexandria database"}, "ground_state": {"method": "r²SCAN+rVV10", "program": "dft", "energy_above_hull_meV_per_atom": 142, "magnetic_order": "ferromagnetic", "kind_of_order_is_decided_in_this_method": false}, "notes_on_the_results": {"notes": ["Spin–orbit coupling is added to the collinear state by second variation. In r²SCAN the spin moments within atomic spheres are Co 0.54 μB.", "The spins lie in the plane at right angles to c. Along c they cost 0.099 meV per magnetic atom more, so K = −0.201 MJ/m³, to within about 0.013 from the k-points and how they are summed.", "In meV per magnetic atom, the energy along a less that along c is made of −0.084 from spin–orbit coupling in second variation with smearing, −0.011 from removing the smearing and −0.004 from the dipolar fields between the atoms (without a sample's shape). Half the change in each element's spin–orbit energy is Sr −0.005, Co −0.081, Zn +0.000, P +0.003. That splits what two elements cause together equally between them, and would add up to the first part if second order were exact.", "Orbital moments are means over a site's atoms, projected on orthogonalised (Löwdin) atomic orbitals, in second variation, and positive where parallel to the atom's spin.", "The anisotropy field 2|K|/M would be 7.0 T, but no field, magnetic hardness or energy product is given as a value where μ₀M is under 0.2 T.", "The dipolar part is summed over the spin density of the run without spin–orbit coupling. It leaves out each atom's field on itself, taking an atom to be all the points that lie nearest to it.", "In its projected form, r²SCAN sees the spin density only along the direction that is being tested, so a tilt of the spins away from that direction has no exchange field.", "The finest k-mesh has 2,304 points. The directions' energies are summed on it by tetrahedra, which have no smearing but converge more slowly with the k-mesh. The density, the spin and orbital moments and the elements' shares have a Gaussian smearing of 0.1 eV. The PAW data and the cutoff, of 561 eV, are the defaults of the DFT code.", "The remaining notes are on the crystal's structure and ground state.", "The magnetic order is undecided, since the lowest states are too close to rank with confidence."]}, "run_times": {"this_property": ["r²SCAN single point (8 atoms, 288 k-points, spin-polarised): 21 s on 4 vCPUs (Intel Xeon).", "NumPy and SciPy, dipolar sum over the spin density: 5 s on 4 vCPUs (Intel Xeon).", "r²SCAN single point with force-theorem magnetic anisotropy, continued from the converged state (8 atoms, 288 k-points, 2,304-point k-mesh for the non-self-consistent bands, spin-polarised): 2.4 min on 4 vCPUs (Intel Xeon).", "Together these used 11 vCPU-minutes."]}}